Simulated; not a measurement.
{"series": "on α-cristobalite SiO₂(101) with 4.9 single silanols per nm²: first AlMe₃ monomer binds at O–H and loses Me as CH₄; then H₂O replaces the grafted group's Me with OH, releasing CH₄ (twice); and in this step M(NMe₂)₄ binds at the grafted group's O–H and loses NMe₂ as HNMe₂", "what_changes": "the central atom M", "about": "These values are gathered from the members' own records, and the series may have further members that aren't given here. A pair of members is compared in the methods that have both. The methods disagree on it if two put it in opposite orders, each by more than any stated margin, and it's otherwise too close to tell if one is within that margin. Signs are counted likewise. A percentage is null where the mean size is within the margin. Agreement between methods doesn't show that they're right.", "quantities": [{"quantity": "the largest rise on the whole way from the reactants to the products, any desorption included, in eV", "methods_and_checks": ["Plane-wave PAW DFT on slabs in VASP 6.6.1, with no zero-point terms. A learned potential proposed the structures, r²SCAN+rVV10 converged them, and any other method is a single point on those. This sort of step missed our check against measurements. Against 4 measured apparent activation energies, of silanes with silica's OH and of water with Al–CH₃, with zero-point terms added, r²SCAN+rVV10 was off by 0.27 eV on average (31% of their mean size), and too low in 2. On the same structures the error was 0.26 eV (30%) in HSE06-D3(BJ), 0.28 eV (33%) in rev-vdW-DF2, 0.48 eV (56%) in RPBE. Of 5 differences over 0.3 eV between those cases, r²SCAN+rVV10 had the right sign in 3, and was off by 0.45 eV (55%) on average. One reference was measured in supercritical CO₂, and one is our slope through two measured rates. No barrier of a metal precursor, or on a nitride, was checked. As a rough test of energies, one molecule's ligand exchanges in r²SCAN+rVV10 released this share of a whole cycle's measured heat, which includes the film's condensation: 72% for Al₂O₃. These checks, and any counts of repeated searches, are from calculations in our DFT code, another code. On our DFT code's structures for 81 cases, VASP's barriers and energies differed from that code's by a mean 0.016 eV in r²SCAN+rVV10 (1.4% of their mean size), by 0.009 eV or less in HSE06-D3(BJ) and RPBE (under 1%), and by 0.031 eV in rev-vdW-DF2 (3%). In the 38 quickest of 64 cases that were repeated whole, r²SCAN+rVV10's values differed by a median 0.013 eV (1%). But three of those searches ended with another path or site, and had values up to fourfold, or 1.5 eV, apart. RPBE has no dispersion term, so can put a state that dispersion binds, as it does a large adsorbed molecule, far too high. The methods' agreement is therefore also counted without it. A value “on a cluster” is a hybrid's on the slab, corrected to the named method on a cluster that is cut from it, and so isn't independent of that hybrid's."], "members": [{"member": "Sn", "note": "Its own record lists a doubt. It counts from a metastable hydroxide, unlike some other steps on grafted hydroxides, so a difference from those can be that of their forms. In such a lowest product the bridging O usually keeps an H, and the graft can gain a further bond to the surface, which the value includes.", "r²SCAN+rVV10": 0.87, "HSE06-D3(BJ)": 0.69, "rev-vdW-DF2": 0.76, "RPBE": 0.59, "ωB97M-V on a cluster": 0.73}, {"member": "Zr", "note": "Its own record lists a doubt. Its largest rise ends at a product far above its lowest. It counts from a metastable hydroxide, unlike some other steps on grafted hydroxides, so a difference from those can be that of their forms. In such a lowest product the bridging O usually keeps an H, and the graft can gain a further bond to the surface, which the value includes.", "r²SCAN+rVV10": 1.83, "HSE06-D3(BJ)": 1.77, "rev-vdW-DF2": 1.72, "RPBE": 0.75, "ωB97M-V on a cluster": 1.86}], "agreement": {"margin": 0.03, "all methods but RPBE and ωB97M-V on a cluster": {"on_each_member's_sign": {"agree": 2, "disagree": 0}, "on_each_pair's_order": {"agree": 1, "disagree": 0}}, "all methods": {"on_each_member's_sign": {"agree": 2, "disagree": 0}, "on_each_pair's_order": {"agree": 1, "disagree": 0}}, "HSE06-D3(BJ) against r²SCAN+rVV10": {"on_each_member's_sign": {"agree": 2, "disagree": 0}, "on_each_pair's_order": {"agree": 1, "disagree": 0}, "mean_difference": -0.12, "mean_absolute_difference_as_percent_of_the_mean_size": 8.9, "mean_absolute_difference_in_changes_between_members_as_percent_of_their_mean_size": 12.5}, "rev-vdW-DF2 against r²SCAN+rVV10": {"on_each_member's_sign": {"agree": 2, "disagree": 0}, "on_each_pair's_order": {"agree": 1, "disagree": 0}, "mean_difference": -0.11, "mean_absolute_difference_as_percent_of_the_mean_size": 8.1, "mean_absolute_difference_in_changes_between_members_as_percent_of_their_mean_size": 0.0}, "RPBE against r²SCAN+rVV10": {"on_each_member's_sign": {"agree": 2, "disagree": 0}, "on_each_pair's_order": {"agree": 1, "disagree": 0}, "mean_difference": -0.68, "mean_absolute_difference_as_percent_of_the_mean_size": 50.4, "mean_absolute_difference_in_changes_between_members_as_percent_of_their_mean_size": 83.3}, "ωB97M-V on a cluster against r²SCAN+rVV10": {"on_each_member's_sign": {"agree": 2, "disagree": 0}, "on_each_pair's_order": {"agree": 1, "disagree": 0}, "mean_difference": -0.055, "mean_absolute_difference_as_percent_of_the_mean_size": 6.3, "mean_absolute_difference_in_changes_between_members_as_percent_of_their_mean_size": 17.7}}}, {"quantity": "the adsorption energy, in eV", "methods_and_checks": ["Plane-wave PAW DFT on slabs in VASP 6.6.1, with no zero-point terms. A learned potential proposed the structures, r²SCAN+rVV10 converged them, and any other method is a single point on those. This sort of step missed our check against measurements. Against 4 measured apparent activation energies, of silanes with silica's OH and of water with Al–CH₃, with zero-point terms added, r²SCAN+rVV10 was off by 0.27 eV on average (31% of their mean size), and too low in 2. On the same structures the error was 0.26 eV (30%) in HSE06-D3(BJ), 0.28 eV (33%) in rev-vdW-DF2, 0.48 eV (56%) in RPBE. Of 5 differences over 0.3 eV between those cases, r²SCAN+rVV10 had the right sign in 3, and was off by 0.45 eV (55%) on average. One reference was measured in supercritical CO₂, and one is our slope through two measured rates. No barrier of a metal precursor, or on a nitride, was checked. As a rough test of energies, one molecule's ligand exchanges in r²SCAN+rVV10 released this share of a whole cycle's measured heat, which includes the film's condensation: 72% for Al₂O₃. These checks, and any counts of repeated searches, are from calculations in our DFT code, another code. On our DFT code's structures for 81 cases, VASP's barriers and energies differed from that code's by a mean 0.016 eV in r²SCAN+rVV10 (1.4% of their mean size), by 0.009 eV or less in HSE06-D3(BJ) and RPBE (under 1%), and by 0.031 eV in rev-vdW-DF2 (3%). In the 38 quickest of 64 cases that were repeated whole, r²SCAN+rVV10's values differed by a median 0.013 eV (1%). But three of those searches ended with another path or site, and had values up to fourfold, or 1.5 eV, apart. RPBE has no dispersion term, so can put a state that dispersion binds, as it does a large adsorbed molecule, far too high. The methods' agreement is therefore also counted without it. A value “on a cluster” is a hybrid's on the slab, corrected to the named method on a cluster that is cut from it, and so isn't independent of that hybrid's."], "members": [{"member": "Sn", "note": "Its own record lists a doubt. In its adsorbed state a bond of the surface's own has already changed. It counts from a metastable hydroxide, unlike some other steps on grafted hydroxides, so a difference from those can be that of their forms. In such a lowest product the bridging O usually keeps an H, and the graft can gain a further bond to the surface, which the value includes.", "r²SCAN+rVV10": -1.99, "HSE06-D3(BJ)": -1.9, "rev-vdW-DF2": -1.81, "RPBE": -0.34}, {"member": "Zr", "note": "Its own record lists a doubt. In its adsorbed state a bond of the surface's own has already changed. Its largest rise ends at a product far above its lowest. It counts from a metastable hydroxide, unlike some other steps on grafted hydroxides, so a difference from those can be that of their forms. In such a lowest product the bridging O usually keeps an H, and the graft can gain a further bond to the surface, which the value includes.", "r²SCAN+rVV10": -2.27, "HSE06-D3(BJ)": -2.31, "rev-vdW-DF2": -2.06, "RPBE": -0.55, "ωB97M-V on a cluster": -2.38}], "agreement": {"margin": 0.03, "all methods but RPBE and ωB97M-V on a cluster": {"on_each_member's_sign": {"agree": 2, "disagree": 0}, "on_each_pair's_order": {"agree": 1, "disagree": 0}}, "all methods": {"on_each_member's_sign": {"agree": 2, "disagree": 0}, "on_each_pair's_order": {"agree": 1, "disagree": 0}}, "HSE06-D3(BJ) against r²SCAN+rVV10": {"on_each_member's_sign": {"agree": 2, "disagree": 0}, "on_each_pair's_order": {"agree": 1, "disagree": 0}, "mean_difference": 0.025, "mean_absolute_difference_as_percent_of_the_mean_size": 3.1, "mean_absolute_difference_in_changes_between_members_as_percent_of_their_mean_size": 46.4}, "rev-vdW-DF2 against r²SCAN+rVV10": {"on_each_member's_sign": {"agree": 2, "disagree": 0}, "on_each_pair's_order": {"agree": 1, "disagree": 0}, "mean_difference": 0.195, "mean_absolute_difference_as_percent_of_the_mean_size": 9.2, "mean_absolute_difference_in_changes_between_members_as_percent_of_their_mean_size": 10.7}, "RPBE against r²SCAN+rVV10": {"on_each_member's_sign": {"agree": 2, "disagree": 0}, "on_each_pair's_order": {"agree": 1, "disagree": 0}, "mean_difference": 1.69, "mean_absolute_difference_as_percent_of_the_mean_size": 79.1, "mean_absolute_difference_in_changes_between_members_as_percent_of_their_mean_size": 25.0}}}, {"quantity": "the reaction energy, in eV", "methods_and_checks": ["Plane-wave PAW DFT on slabs in VASP 6.6.1, with no zero-point terms. A learned potential proposed the structures, r²SCAN+rVV10 converged them, and any other method is a single point on those. This sort of step missed our check against measurements. Against 4 measured apparent activation energies, of silanes with silica's OH and of water with Al–CH₃, with zero-point terms added, r²SCAN+rVV10 was off by 0.27 eV on average (31% of their mean size), and too low in 2. On the same structures the error was 0.26 eV (30%) in HSE06-D3(BJ), 0.28 eV (33%) in rev-vdW-DF2, 0.48 eV (56%) in RPBE. Of 5 differences over 0.3 eV between those cases, r²SCAN+rVV10 had the right sign in 3, and was off by 0.45 eV (55%) on average. One reference was measured in supercritical CO₂, and one is our slope through two measured rates. No barrier of a metal precursor, or on a nitride, was checked. As a rough test of energies, one molecule's ligand exchanges in r²SCAN+rVV10 released this share of a whole cycle's measured heat, which includes the film's condensation: 72% for Al₂O₃. These checks, and any counts of repeated searches, are from calculations in our DFT code, another code. On our DFT code's structures for 81 cases, VASP's barriers and energies differed from that code's by a mean 0.016 eV in r²SCAN+rVV10 (1.4% of their mean size), by 0.009 eV or less in HSE06-D3(BJ) and RPBE (under 1%), and by 0.031 eV in rev-vdW-DF2 (3%). In the 38 quickest of 64 cases that were repeated whole, r²SCAN+rVV10's values differed by a median 0.013 eV (1%). But three of those searches ended with another path or site, and had values up to fourfold, or 1.5 eV, apart. RPBE has no dispersion term, so can put a state that dispersion binds, as it does a large adsorbed molecule, far too high. The methods' agreement is therefore also counted without it. A value “on a cluster” is a hybrid's on the slab, corrected to the named method on a cluster that is cut from it, and so isn't independent of that hybrid's."], "members": [{"member": "Sn", "note": "Its own record lists a doubt. It counts from a metastable hydroxide, unlike some other steps on grafted hydroxides, so a difference from those can be that of their forms. In such a lowest product the bridging O usually keeps an H, and the graft can gain a further bond to the surface, which the value includes.", "r²SCAN+rVV10": -1.47, "HSE06-D3(BJ)": -1.4, "rev-vdW-DF2": -1.3, "RPBE": -0.75}, {"member": "Zr", "note": "Its own record lists a doubt. Its largest rise ends at a product far above its lowest. It counts from a metastable hydroxide, unlike some other steps on grafted hydroxides, so a difference from those can be that of their forms. In such a lowest product the bridging O usually keeps an H, and the graft can gain a further bond to the surface, which the value includes.", "r²SCAN+rVV10": -2.2, "HSE06-D3(BJ)": -2.21, "rev-vdW-DF2": -2.0, "RPBE": -1.01}], "agreement": {"margin": 0.03, "all methods but RPBE": {"on_each_member's_sign": {"agree": 2, "disagree": 0}, "on_each_pair's_order": {"agree": 1, "disagree": 0}}, "all methods": {"on_each_member's_sign": {"agree": 2, "disagree": 0}, "on_each_pair's_order": {"agree": 1, "disagree": 0}}, "HSE06-D3(BJ) against r²SCAN+rVV10": {"on_each_member's_sign": {"agree": 2, "disagree": 0}, "on_each_pair's_order": {"agree": 1, "disagree": 0}, "mean_difference": 0.03, "mean_absolute_difference_as_percent_of_the_mean_size": 2.2, "mean_absolute_difference_in_changes_between_members_as_percent_of_their_mean_size": 11.0}, "rev-vdW-DF2 against r²SCAN+rVV10": {"on_each_member's_sign": {"agree": 2, "disagree": 0}, "on_each_pair's_order": {"agree": 1, "disagree": 0}, "mean_difference": 0.185, "mean_absolute_difference_as_percent_of_the_mean_size": 10.1, "mean_absolute_difference_in_changes_between_members_as_percent_of_their_mean_size": 4.1}, "RPBE against r²SCAN+rVV10": {"on_each_member's_sign": {"agree": 2, "disagree": 0}, "on_each_pair's_order": {"agree": 1, "disagree": 0}, "mean_difference": 0.955, "mean_absolute_difference_as_percent_of_the_mean_size": 52.0, "mean_absolute_difference_in_changes_between_members_as_percent_of_their_mean_size": 64.4}}}]}